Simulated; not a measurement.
{"formula": "Sc3Hf2Cu3", "space_group": "Immm", "property": "relaxed structure and formation energy", "method": {"name": "r²SCAN", "program": "dft", "known_error": "On alloys and other crystals with few anions or none in our tests, it missed measured formation enthalpies by 0.05 eV per atom and volumes by 1.5% on average. Its competing phases and elements may have used any of our builds. Put on one zero, their energies agreed within 0.13 meV per atom in nine of ten, but about one magnetic run in fifty ended in another state."}, "notes": ["A learned potential took the relaxation's first steps, and DFT finished it. No distortion of lower symmetry was looked for, except any that an order of spins or orbitals brings, so the crystal may be unstable against one.", "The values with spin–orbit coupling rest on a further run, with no atom moved. All the others leave it out.", "The hull is built from a list of measured and predicted phases of these elements, in the same method. Most of those were relaxed by a learned potential and then loosely by DFT, which in a few left the potential's cell as it was.", "In our tests the cohesive energies of 22 transition metals missed by 0.4 eV per atom on average, and a compound carries its elements' errors in proportion.", "The states at the Fermi level are averaged over about 0.1 eV.", "A label such as Sc1 counts that element's sites, in the structure's order.", "The formation energy is relative to hcp Sc (ferromagnetic in r²SCAN, unlike the real metal; the moments lower that metal by about 40 meV per Sc atom), hcp Hf and fcc Cu.", "Our list of phases has no other structure of this formula, so none was compared."], "structure": {"cell": {"a": 3.222, "b": 4.716, "c": 19.412}, "sites": [["Sc", "2a", 0, 0, 0], ["Sc", "4j", 0.5, 0, 0.3801], ["Hf", "4i", 0, 0, 0.2282], ["Cu", "2c", 0.5, 0.5, 0], ["Cu", "4j", 0.5, 0, 0.1142]], "relaxed_in": "r²SCAN", "before_relaxation": {"source": "a calculated one from the Alexandria database", "space_group": "Immm", "cell": {"a": 3.237, "b": 4.741, "c": 19.538}, "sites": [["Sc", "2a", 0, 0, 0], ["Sc", "4j", 0.5, 0, 0.3793], ["Hf", "4i", 0, 0, 0.229], ["Cu", "2c", 0.5, 0.5, 0], ["Cu", "4j", 0.5, 0, 0.1144]]}}, "values": {"formation_energy_eV_per_atom": -0.152, "energy_above_hull_meV_per_atom": 50, "cohesive_energy_eV_per_atom": 4.71, "band_gap_eV": 0.0, "states_at_fermi_level_per_eV_per_atom": 0.91, "unenhanced_sommerfeld_coefficient_mJ_per_K2_per_mol_of_atoms": 2.13, "density_g_per_cm3": 7.68, "volume_Å3_per_atom": 18.44, "magnetic_order": "none", "formation_energy_with_spin_orbit_eV_per_atom": -0.154, "band_gap_with_spin_orbit_eV": 0.0, "states_at_fermi_level_with_spin_orbit_per_eV_per_atom": 0.91, "dimensions_of_bonding": 3, "is_polar": false, "nearest_neighbours_Å": {"Hf–Cu": 2.74, "Sc–Cu": 2.74}, "neighbours": {"Sc1": "8 Cu (4 at 2.74 and 4 at 2.86 Å) and 6 Sc (2 at 3.22 and 4 at 3.31 Å)", "Sc2": "6 Cu (2 at 2.83 and 4 at 2.86 Å), 4 Hf (2 at 3.16 and 2 at 3.36 Å) and 4 Sc (2 at 3.22 and 2 at 3.31 Å)", "Hf": "2 Cu at 2.74 Å, 6 Hf (4 at 2.98 and 2 at 3.22 Å) and 4 Sc (2 at 3.16 and 2 at 3.36 Å)", "Cu1": "8 Sc (4 at 2.83 and 4 at 2.86 Å) and 6 Cu (2 at 3.22 and 4 at 3.24 Å)", "Cu2": "2 Hf at 2.74 Å, 6 Sc (2 at 2.74 and 4 at 2.86 Å) and 4 Cu (2 at 3.22 and 2 at 3.24 Å)"}, "lowest_mixture_of_other_formulas": [{"formula": "ScCu", "space_group": "Pm-3m", "share_of_atoms": 0.75, "formation_energy_eV_per_atom": -0.27, "structure_is_from": "the Materials Project"}, {"formula": "Hf", "share_of_atoms": 0.25}], "energy_above_that_mixture_meV_per_atom": 50}, "notes_on_the_results": {"notes": ["No lower state came from starting with parallel or opposed spins."]}, "run_times": {"relaxation_and_ground_state": ["The learned potential PET-MAD, first guess at the structure, which DFT may not use (8 atoms): 13 s on 4 vCPUs (AMD EPYC).", "r²SCAN single point, 13 runs (8 atoms): from 11 s (240 k-points, light settings) to 37 s (288 k-points, spin-polarised, light settings) on 4 vCPUs (AMD EPYC), summing to 5.3 min.", "r²SCAN single point, 4 runs (16 atoms, spin-polarised, light settings): from 13 s (120 k-points) to 27 s (144 k-points) on 16 vCPUs (AMD EPYC), summing to 77 s.", "r²SCAN relaxation, 2 runs (8 atoms): 8 s (640 k-points, 4 steps) and 17 s (336 k-points, 6 steps) on 16 vCPUs (AMD EPYC).", "r²SCAN single point with band energies (8 atoms, 336 k-points, bands at 286 k-points): 15 s on 16 vCPUs (AMD EPYC).", "r²SCAN single point with density of states (8 atoms, 120 k-points, 960-point k-mesh for the density of states): 22 s on 4 vCPUs (AMD EPYC).", "r²SCAN+SOC single point with density of states (8 atoms, 120 k-points, 960-point k-mesh for the density of states): 26 s on 16 vCPUs (AMD EPYC).", "Together these used 62 vCPU-minutes."]}}